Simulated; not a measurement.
{"formula": "Al3O3N", "space_group": "Pnma", "property": "spin–orbit splittings at the band edges", "method": {"name": "r²SCAN with spin–orbit coupling", "program": "dft", "known_error": "In our tests on 11 semiconductors with no atom heavier than tellurium, r²SCAN's split-off energies were typically 5% under the measured ones (in Carrier and Wei, arXiv:cond-mat/0403409), while its gaps are usually too narrow, and its spin splittings have had only one test against measurement (Sakano et al., arXiv:1205.3005)."}, "notes": ["The bands, and so the gap, were made self-consistent with spin–orbit coupling, with no atom moved.", "The crystal has an inversion, which with time reversal keeps every level twofold, so no band's spins are split.", "The remaining notes are on the crystal's structure and ground state.", "The gap in r²SCAN is typically 20 to 30% too narrow, by our tests."], "structure": {"cell": {"a": 5.66, "b": 5.612, "c": 7.997}, "sites": [["Al", "4a", 0, 0, 0], ["Al", "4c", 0.007, 0.25, 0.3822], ["Al", "4c", 0.25, 0.25, 0.7429], ["O", "4c", 0.2405, 0.25, 0.9875], ["O", "8d", 0.0017, 0.0135, 0.7539], ["N", "4c", 0.2729, 0.25, 0.5084]], "relaxed_in": "r²SCAN", "starting_structure": "a calculated one from the Alexandria database"}, "values": {"r²SCAN_gap_without_the_coupling_eV": 5.05, "r²SCAN_gap_with_the_coupling_eV": 5.05, "valence_top_at": "Γ", "conduction_bottom_at": "Γ", "valence_spin_splitting_meV": 0, "valence_spin_splitting_coefficient_α_eV_Å": 0, "conduction_spin_splitting_meV": 0, "conduction_spin_splitting_coefficient_α_eV_Å": 0}, "ground_state": {"method": "r²SCAN", "program": "dft", "energy_above_hull_meV_per_atom": 53, "magnetic_order": "none"}, "notes_on_the_results": {"notes": ["Without the coupling, neither edge is a threefold level that lies clear of the other bands, so no split-off energy is given."]}, "run_times": {"this_property": ["r²SCAN+SOC single point with band energies (28 atoms, 36 k-points, with a search for the band edges): 2.3 min on 16 vCPUs (AMD EPYC)."]}}